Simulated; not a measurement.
{"formula": "BaSr4Ti5O15", "space_group": "P4/mmm", "property": "phonon spectrum", "method": {"name": "harmonic phonons by finite displacements in r²SCAN", "program": "Our DFT code for the forces and phonopy 4.13 for the interpolation, with our own scripts for the force constants and sums", "known_error": "In our tests of r²SCAN, 11 of 136 crystals with a measured structure had an imaginary mode, and in 7 crystals whose lowest mode was at 20i to 73i cm⁻¹, VASP's lay within 9 cm⁻¹ of it."}, "notes": ["The force constants are from frozen waves at 6 distinct wavevectors, on a superlattice that is at least 7 Å across.", "The LO–TO splitting is from Born charges and ε∞ found by perturbation theory in our DFT code with r²SCAN.", "The optical frequencies at Γ are without the shift of the longitudinal modes.", "The zone's boundary is listed only where a wave doubles the cell.", "The dispersion's lines are in the reciprocal axes of the conventional cell, and run from Γ up to the wave that doubles the primitive cell. A point with * is interpolated, which is least sure for the lowest branches, and can make a real mode imaginary. At ζ = 0 the longitudinal modes have their shift for that direction. On a superlattice under 10 Å across, a low mode with * can be off by half or more, as one was in our test of HfVGe.", "A negative frequency is an imaginary one.", "The remaining notes are on the crystal's structure and ground state.", "The gap in r²SCAN is typically 20 to 30% too narrow, by our tests."], "caution": "Some of these results are doubtful; see the notes after them.", "structure": {"cell": {"a": 3.925, "c": 19.623}, "sites": [["Ba", "1a", 0, 0, 0], ["Sr", "2g", 0, 0, 0.2023], ["Sr", "2g", 0, 0, 0.4007], ["Ti", "1d", 0.5, 0.5, 0.5], ["Ti", "2h", 0.5, 0.5, 0.1033], ["Ti", "2h", 0.5, 0.5, 0.3015], ["O", "1c", 0.5, 0.5, 0], ["O", "2e", 0, 0.5, 0.5], ["O", "2h", 0.5, 0.5, 0.2022], ["O", "2h", 0.5, 0.5, 0.4007], ["O", "4i", 0, 0.5, 0.1046], ["O", "4i", 0, 0.5, 0.3015]], "relaxed_in": "r²SCAN", "starting_structure": "a calculated one from the Materials Project"}, "values": {"has_imaginary_modes": true, "most_imaginary_frequency_cm-1": -125, "most_imaginary_at": "Γ", "highest_frequency_cm-1": 831, "optical_frequencies_at_gamma_cm-1": [-125, -120, -120, -91, -91, -78, -78, -32, -32, 33, 33, 83, 83, 86, 86, 110, 110, 111, 114, 114, 116, 156, 156, 156, 156, 159, 161, 164, 165, 165, 179, 179, 182, 182, 203, 216, 254, 254, 258, 268, 272, 273, 273, 273, 280, 287, 287, 293, 304, 315, 315, 336, 336, 487, 487, 488, 489, 492, 492, 507, 507, 510, 515, 515, 524, 524, 532, 540, 678, 766, 772, 777], "highest_longitudinal_frequency_at_gamma_cm-1": 779, "frequencies_at_zone_boundary_cm-1": {"Z": [-112, -112, -105, -105, -67, -67, -45, -45, 36, 36, 41, 41, 46, 46, 64, 66, 109, 109, 109, 109, 109, 109, 141, 146, 156, 156, 157, 157, 163, 163, 167, 170, 178, 178, 179, 183, 183, 241, 251, 255, 255, 259, 268, 269, 269, 279, 285, 289, 295, 295, 305, 308, 308, 338, 338, 472, 472, 485, 485, 497, 497, 503, 503, 511, 515, 517, 517, 523, 523, 546, 637, 765, 772, 776, 779], "X": [-58, 22, 45, 57, 67, 70, 82, 106, 106, 108, 108, 108, 110, 111, 114, 114, 115, 115, 116, 119, 119, 134, 165, 175, 179, 199, 221, 221, 230, 231, 245, 266, 267, 269, 271, 276, 287, 288, 308, 309, 309, 315, 325, 327, 329, 329, 339, 341, 345, 390, 392, 430, 433, 444, 445, 446, 453, 469, 469, 478, 490, 494, 497, 497, 500, 509, 510, 529, 531, 545, 734, 749, 767, 788, 800], "A": [-23, 27, 27, 43, 62, 103, 110, 112, 113, 113, 116, 116, 126, 126, 127, 128, 128, 128, 128, 128, 129, 136, 136, 137, 143, 156, 169, 169, 240, 240, 269, 269, 329, 331, 351, 351, 357, 357, 388, 402, 402, 402, 402, 426, 426, 430, 440, 440, 441, 447, 452, 453, 454, 454, 457, 459, 460, 461, 461, 464, 467, 472, 472, 474, 474, 474, 475, 476, 477, 483, 790, 790, 808, 823, 831], "M": [-23, 25, 42, 42, 43, 62, 108, 109, 109, 113, 113, 119, 119, 120, 120, 122, 122, 129, 132, 132, 134, 135, 135, 135, 143, 191, 191, 220, 220, 240, 246, 281, 281, 337, 337, 371, 378, 378, 382, 382, 394, 417, 418, 418, 419, 419, 444, 444, 444, 446, 448, 450, 450, 455, 457, 461, 462, 465, 465, 465, 466, 469, 469, 474, 474, 474, 475, 475, 477, 483, 786, 795, 808, 822, 831], "R": [34, 37, 58, 64, 67, 70, 80, 106, 106, 108, 108, 108, 109, 111, 113, 114, 115, 115, 115, 118, 118, 144, 182, 184, 187, 193, 202, 207, 222, 248, 250, 254, 266, 267, 272, 273, 277, 277, 288, 293, 299, 325, 327, 329, 339, 345, 347, 357, 357, 388, 392, 420, 425, 427, 448, 455, 460, 474, 475, 476, 481, 489, 493, 503, 509, 509, 514, 515, 539, 543, 740, 740, 769, 789, 799]}, "dispersion_cm-1": {"(ζ, 0, 0)": {"ζ = 0": [-125, -120, -91, -91, -78, -78, -32, -32, 0, 0, 0, 33, 33, 83, 83, 86, 86, 110, 110, 111, 113, 114, 116, 155, 156, 156, 156, 159, 161, 164, 165, 165, 179, 179, 182, 182, 203, 216, 254, 254, 258, 268, 272, 273, 273, 273, 280, 287, 287, 293, 304, 315, 315, 335, 336, 467, 487, 487, 488, 489, 492, 493, 507, 509, 510, 515, 515, 524, 532, 540, 678, 749, 766, 772, 777], "ζ = 1/24*": [-125, -118, -90, -76, -76, -61, -30, 17, 17, 29, 32, 35, 55, 85, 87, 88, 90, 110, 110, 113, 114, 114, 118, 156, 156, 158, 158, 161, 162, 166, 167, 168, 181, 181, 184, 185, 204, 216, 254, 255, 258, 266, 269, 271, 271, 274, 283, 287, 289, 290, 302, 315, 322, 336, 339, 468, 485, 487, 488, 489, 492, 494, 506, 506, 510, 514, 519, 523, 532, 540, 680, 749, 766, 772, 776], "ζ = 1/4*": [-95, -75, -50, -35, 45, 58, 82, 84, 93, 97, 103, 104, 110, 114, 118, 118, 123, 123, 124, 126, 131, 159, 160, 175, 176, 179, 186, 204, 210, 218, 225, 234, 238, 241, 247, 248, 254, 257, 265, 271, 273, 278, 282, 289, 291, 293, 302, 319, 327, 335, 337, 339, 344, 392, 392, 468, 469, 475, 492, 493, 495, 500, 502, 504, 506, 510, 512, 519, 521, 522, 721, 743, 766, 774, 779], "ζ = 1/2": [-58, 22, 45, 57, 67, 70, 82, 106, 106, 108, 108, 108, 110, 111, 114, 114, 115, 115, 116, 119, 119, 134, 165, 175, 179, 199, 221, 221, 230, 231, 245, 266, 267, 269, 271, 276, 287, 288, 308, 309, 309, 315, 325, 327, 329, 329, 339, 341, 345, 390, 392, 430, 433, 444, 445, 446, 453, 469, 469, 478, 490, 494, 497, 497, 500, 509, 510, 529, 531, 545, 734, 749, 767, 788, 800]}, "(ζ, ζ, 0)": {"ζ = 0": [-125, -120, -91, -91, -78, -78, -32, -32, 0, 0, 0, 33, 33, 83, 83, 86, 86, 110, 110, 111, 113, 114, 116, 155, 156, 156, 156, 159, 161, 164, 165, 165, 179, 179, 182, 182, 203, 216, 254, 254, 258, 268, 272, 273, 273, 273, 280, 287, 287, 293, 304, 315, 315, 335, 336, 467, 487, 487, 488, 489, 492, 493, 507, 509, 510, 515, 515, 524, 532, 540, 678, 749, 766, 772, 777], "ζ = 1/24*": [-125, -110, -79, -70, -64, -55, 23, 24, 34, 35, 42, 53, 59, 87, 90, 92, 93, 110, 111, 113, 114, 116, 121, 157, 159, 159, 159, 162, 165, 167, 170, 171, 181, 184, 185, 190, 204, 216, 252, 257, 258, 266, 267, 268, 269, 275, 280, 290, 290, 290, 301, 318, 326, 335, 343, 469, 484, 486, 487, 490, 491, 494, 504, 506, 511, 514, 520, 523, 531, 539, 682, 748, 766, 772, 775], "ζ = 1/4*": [-66, 90, 98, 101, 102, 103, 105, 106, 108, 111, 115, 116, 117, 119, 122, 125, 167, 174, 175, 178, 178, 179, 183, 188, 200, 205, 212, 214, 221, 224, 244, 252, 259, 265, 286, 291, 291, 292, 293, 295, 295, 302, 304, 308, 345, 349, 350, 352, 358, 364, 367, 374, 379, 400, 407, 453, 471, 476, 487, 489, 493, 494, 497, 498, 500, 502, 505, 508, 510, 511, 741, 743, 769, 783, 792], "ζ = 1/2": [-23, 25, 42, 42, 43, 62, 108, 109, 109, 113, 113, 119, 119, 120, 120, 122, 122, 129, 132, 132, 134, 135, 135, 135, 143, 191, 191, 220, 220, 240, 246, 281, 281, 337, 337, 371, 378, 378, 382, 382, 394, 417, 418, 418, 419, 419, 444, 444, 444, 446, 448, 450, 450, 455, 457, 461, 462, 465, 465, 465, 466, 469, 469, 474, 474, 474, 475, 475, 477, 483, 786, 795, 808, 822, 831]}, "(0, 0, ζ)": {"ζ = 0": [-120, -120, -91, -91, -78, -78, -32, -32, 0, 0, 0, 33, 33, 83, 83, 86, 86, 110, 110, 111, 114, 114, 116, 156, 156, 156, 156, 159, 161, 164, 165, 165, 179, 179, 182, 182, 203, 215, 254, 254, 258, 268, 272, 273, 273, 273, 280, 287, 287, 293, 304, 315, 315, 336, 336, 466, 487, 487, 489, 490, 492, 492, 507, 507, 515, 515, 524, 524, 532, 539, 637, 766, 771, 777, 779], "ζ = 1/4*": [-117, -117, -98, -98, -72, -72, -39, -39, 21, 21, 34, 36, 36, 64, 64, 91, 100, 100, 109, 109, 113, 113, 130, 154, 156, 156, 156, 156, 164, 164, 164, 166, 178, 178, 182, 182, 190, 228, 254, 254, 258, 261, 270, 271, 271, 277, 283, 291, 291, 291, 305, 312, 312, 337, 337, 467, 480, 486, 486, 494, 494, 501, 505, 505, 516, 516, 523, 523, 525, 544, 637, 765, 771, 777, 779], "ζ = 1/2": [-112, -112, -105, -105, -67, -67, -45, -45, 36, 36, 41, 41, 46, 46, 64, 66, 109, 109, 109, 109, 109, 109, 141, 146, 156, 156, 157, 157, 163, 163, 167, 170, 178, 178, 179, 183, 183, 241, 251, 255, 255, 259, 268, 269, 269, 279, 285, 289, 295, 295, 305, 308, 308, 338, 338, 472, 472, 485, 485, 497, 497, 503, 503, 511, 515, 517, 517, 523, 523, 546, 637, 765, 772, 776, 779]}}, "density_of_states": {"bin_width_cm-1": 50, "percent_of_modes": [1, 5, 18, 10, 9, 9, 8, 7, 5, 12, 8, 0, 0, 0, 2, 4, 1], "percent_imaginary": 1.6}, "mean_frequency_cm-1": null, "zero_point_energy_meV_per_atom": null, "vibrational_entropy_J_per_K_mol_atoms": null, "isochoric_heat_capacity_J_per_K_mol_atoms": null}, "measured": ["Measured on Ba0.2Sr0.8TiO3 (alloy, R3m): highest zone-centre phonon 541 cm⁻¹ (10 K, Raman)."], "ground_state": {"method": "r²SCAN", "program": "our DFT code", "energy_above_hull_meV_per_atom": 3, "magnetic_order": "none"}, "notes_on_the_results": {"notes": ["There are imaginary modes at 5 of the 6 wavevectors that were calculated. The lowest calculated mode is 125i cm⁻¹ at Γ. It has 61% of its kinetic energy on O and 36% on Ti, and moves the atoms mostly along c. O moves furthest. So the crystal would distort at 0 K, unless zero-point motion prevents it. Heat can make such a structure stable, which harmonic phonons can't show.", "The sums over the modes don't count as values, since they need every mode to be real. With every imaginary mode, which is 1.6% of all, taken as a real one of the same size, the sums over the zone give a mean frequency of 311 cm⁻¹, a zero-point energy of 57.8 meV per atom, and at 298 K an entropy of 22.9 and a heat capacity of 20.2 J/(K·mol of atoms). The lowest gap in the spectrum runs from 546 to 637 cm⁻¹."]}, "run_times": {"this_property": ["Our DFT code, r²SCAN single point (25 atoms, 128 k-points): 41 s on 4 vCPUs (AMD EPYC).", "Our DFT code, r²SCAN single point, 76 runs: from 18 s (25 atoms, 128 k-points) to 92 s (50 atoms, 64 k-points) on 16 vCPUs (AMD EPYC), summing to 65 min.", "Our DFT code, r²SCAN DFPT permittivity and Born charges with their ground state (25 atoms, 50 k-points, further k-points of its own for the field's response): 33 s on 16 vCPUs (AMD EPYC).", "phonopy, phonon spectrum and thermal properties from given force constants (25 atoms): 5 s on 4 vCPUs (AMD EPYC).", "phonopy, phonon density of states from given force constants (25 atoms): 2 s on 4 vCPUs (AMD EPYC).", "phonopy, phonon dispersion from given force constants (25 atoms): 2 s on 4 vCPUs (AMD EPYC).", "Together these used 18 vCPU-hours."]}}